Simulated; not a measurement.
{"formula": "Ba2ZnTeSe5", "space_group": "Cmc2_1", "property": "spin–orbit splittings at the band edges", "method": {"name": "r²SCAN with spin–orbit coupling", "program": "dft", "known_error": "In our tests on 11 semiconductors with no atom heavier than tellurium, r²SCAN's split-off energies were typically 5% under the measured ones (in Carrier and Wei, arXiv:cond-mat/0403409), while its gaps are usually too narrow, and its spin splittings have had only one test against measurement (Sakano et al., arXiv:1205.3005)."}, "notes": ["The bands, and so the gap, were made self-consistent with spin–orbit coupling, with no atom moved.", "Coordinates of k are in the reciprocal axes of the conventional cell.", "The remaining notes are on the crystal's structure and ground state.", "The ground state's two gaps alone don't show whether spin–orbit coupling has inverted the bands.", "With spin–orbit coupling a gap in r²SCAN+rVV10 is usually too narrow, unless the bands are inverted, so it needn't be nearer the real one than the gap without."], "caution": "Some of these results are doubtful; see the notes after them.", "structure": {"cell": {"a": 4.24, "b": 18.954, "c": 12.879}, "sites": [["Ba", "4a", 0, 0.1035, 0], ["Ba", "4a", 0, 0.124, 0.3832], ["Zn", "4a", 0, 0.4386, 0.2388], ["Te", "4a", 0, 0.2163, 0.6692], ["Se", "4a", 0, 0.0591, 0.6394], ["Se", "4a", 0, 0.2759, 0.0237], ["Se", "4a", 0, 0.303, 0.3167], ["Se", "4a", 0, 0.355, 0.6891], ["Se", "4a", 0, 0.5003, 0.4005]], "relaxed_in": "r²SCAN+rVV10", "starting_structure": "a calculated one from the Alexandria database"}, "values": {"r²SCAN_gap_without_the_coupling_eV": 0.47, "r²SCAN_gap_with_the_coupling_eV": 0.36, "valence_top_at": "Γ", "conduction_bottom_at": "near k = (0, 0.67, 0)", "valence_spin_splitting_meV": 0, "valence_spin_splitting_coefficient_α_eV_Å": "under 0.05", "conduction_spin_splitting_meV": 10, "conduction_spin_splitting_coefficient_α_eV_Å": 0.06}, "ground_state": {"method": "r²SCAN+rVV10", "program": "dft", "energy_above_hull_meV_per_atom": 38, "magnetic_order": "none"}, "notes_on_the_results": {"notes": ["In so narrow a gap the coupling may have inverted the bands, which this calculation doesn't check.", "r²SCAN's gap with the coupling, 0.36 eV, is well under HSE06's with spin–orbit coupling, 0.68, which can make the spin splittings many times too large.", "Without the coupling, the valence edge at Γ has three levels within 490 meV. With it, the second pair of levels there lies 263 meV lower than the first, and the third 582 meV lower. The closest fit to one threefold level has a split-off energy of 264 meV. That doesn't count as a value, since levels so far apart may be unrelated, and fit by chance.", "Without the coupling, the conduction edge isn't a threefold level that lies clear of the other bands, so it gets no split-off energy.", "Spins at the valence edge: the band's two branches lie within 1 meV of each other. Near Γ they have no splitting that is linear in k, or one with a coefficient under 0.05 eV Å. The fit gives about 0.037, which is too small to be resolved here.", "Spins at the conduction edge: the band's two branches lie 9.6 meV apart. The edge lies 0.111 Å⁻¹ from the zone-boundary point k = (0, 1, 0), where time reversal makes them meet, and 3.7 meV lower than the band there. Near that point they part by 2αk, with a linear coefficient α of 0.06 eV Å along [0 1 0], under 0.05 along [1 0 0], and next to nothing at right angles to both. The spins circle round the point at right angles to k, in Rashba's pattern. Their component along any one axis makes up at most 58% of their squared length, with each direction of k weighted by its splitting squared. Rashba's pattern makes up 99% of the spins' squared length, with the same weights.", "The remaining notes are on the crystal's structure and ground state.", "In r²SCAN+rVV10, a gap as narrow as this crystal's is often half the real one, or less."]}, "run_times": {"this_property": ["r²SCAN single point, 2 runs (18 atoms): 21 s (20 k-points) and 58 s (80 k-points) on 4 vCPUs (AMD EPYC).", "r²SCAN single point with band energies, 2 runs (18 atoms, 80 k-points): 19 s (bands at 8 k-points) and 45 s (bands at 69 k-points) on 16 vCPUs (AMD EPYC).", "r²SCAN+SOC single point with band energies (18 atoms, 40 k-points, with a search for the band edges over many further k-points): 2.4 min on 16 vCPUs (AMD EPYC).", "Together these used 60 vCPU-minutes."]}}